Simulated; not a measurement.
{"formula": "CoIr4", "space_group": "R-3m", "property": "magnetic ground state among collinear orders", "method": {"name": "r²SCAN", "program": "dft", "known_error": "On metals of V to Ni other than oxides and halides in our tests, it told rightly whether a magnet has a net moment or is an antiferromagnet in 82 of 96, made strong magnets' net moments 14% too large on average, and gave moments to 13 of 22 that have no magnetic order. Its competing phases and elements may have used any of our builds. Put on one zero, their energies agreed within 0.13 meV per atom in nine of ten, but about one magnetic run in fifty ended in another state."}, "notes": ["The moments are spins alone, and a site's is that within a sphere whose radius is about 0.4 of its atom's shortest bond.", "A label such as Ir1 counts that element's sites, in the structure's order.", "The values with spin–orbit coupling rest on a further run, with no atom moved and the spins started along c. All the others leave it out.", "Moments that are too large can reverse the polarisation's sign, as they do in iron.", "Another structure of this formula, one from Alexandria in space group I4/m, lies 19 meV per atom below the crystal.", "r²SCAN puts the magnetic metals Cr, Fe and Co too low in energy beside many of their compounds, so one that has been made can seem unstable, most of all where that element is among its competing phases.", "In our tests r²SCAN made most magnetic metals' net moments too large, a few by over half. A weak moment can be several times too large, and even a large one may not be real."], "caution": "Some of these results are doubtful; see the notes after them.", "structure": {"cell": {"a": 2.696, "c": 32.542}, "sites": [["Co", "3a", 0, 0, 0], ["Ir", "6c", 0, 0, 0.2007], ["Ir", "6c", 0, 0, 0.3969]], "relaxed_in": "r²SCAN", "starting_structure": "a calculated one from the Alexandria database"}, "values": {"magnetic_order": "ferromagnetic", "kind_of_order_is_decided_in_this_method": true, "net_moment_μB_per_formula_unit": 2.14, "magnetisation_T": 0.37, "site_moments_μB": {"Co": 1.99, "Ir1": -0.06, "Ir2": 0.19}, "spin_polarisation_at_fermi_level_percent": -18, "with_spin_orbit": {"sizes_of_spin_moments_μB": {"Co": 1.97, "Ir": 0.11}, "net_spin_moment_μB_per_formula_unit": 2.05}, "without_it_on_the_same_k_points": {"sizes_of_spin_moments_μB": {"Co": 1.98, "Ir": {"from": 0.06, "to": 0.17}}, "net_spin_moment_μB_per_formula_unit": 2.1}, "list_of_orders": [{"order": "parallel spins", "energy_meV_per_magnetic_atom": 0}, {"order": "spins opposed in none of the Co–Co pairs at 2.70 Å and all at 10.95 Å", "energy_meV_per_magnetic_atom": 1.1}, {"order": "spins opposed in 1/3 of the Co–Co pairs at 2.70 Å and 5/6 at 10.95 Å", "energy_meV_per_magnetic_atom": 82}, {"order": "spins opposed in 1/3 of the Co–Co pairs at 2.70 Å and 1/6 at 10.95 Å", "energy_meV_per_magnetic_atom": 85}]}, "ground_state": {"method": "r²SCAN", "program": "dft", "energy_above_hull_meV_per_atom": 26}, "notes_on_the_results": {"notes": ["By their coarse meshes of k-points, the list's energies can be several meV off.", "The polarisation is averaged over about 0.1 eV, and is negative since it favours the minority spin.", "This is the lowest state found from eight collinear starts. The list's distances and energies, per Co, are from rougher runs with fewer k-points, on the structure relaxed from parallel spins. With the two compared states relaxed and with the full k-points, the best other state lies 8.9 meV per Co higher. The list leaves out further states, from +129 up."]}}